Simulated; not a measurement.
{"formula": "Fe3PdPt12", "space_group": "P4/mmm", "property": "electric field gradients and quadrupole couplings", "method": {"name": "r²SCAN", "program": "dft", "known_error": "In our tests on 74 crystals, none a known magnet or with a U, 83 quadrupole couplings lay typically 10% from the measured ones, but small ones can be far off, and in four salts with nearly degenerate d orbitals Fe's Mössbauer splittings were mostly 1.6 to 3 times too large."}, "notes": ["Spin–orbit coupling is left out, which can move the gradients at and beside Pt. In our tests it moved some heavy elements' by next to nothing, and Bi's in Bi₂Se₃ by over half.", "The gradients are those of the magnetic state, whose order, uneven filling of the orbitals or slight distortion can give a site a gradient or an asymmetry that the structure's symmetry forbids.", "The remaining notes are on the crystal's structure and ground state.", "r²SCAN can give a metal moments that are too large, or that the real one lacks, and can choose the wrong order."], "caution": "Some of these results are doubtful; see the notes after them.", "values": {"sites": null}, "structure": {"cell": {"a": 3.899, "c": 15.588}, "sites": [["Fe", "1a", 0, 0, 0], ["Fe", "2g", 0, 0, 0.2522], ["Pd", "1b", 0, 0, 0.5], ["Pt", "1c", 0.5, 0.5, 0], ["Pt", "1d", 0.5, 0.5, 0.5], ["Pt", "2h", 0.5, 0.5, 0.2472], ["Pt", "4i", 0, 0.5, 0.1239], ["Pt", "4i", 0, 0.5, 0.3699]], "relaxed_in": "r²SCAN", "starting_structure": "a calculated one from the Alexandria database"}, "ground_state": {"method": "r²SCAN", "program": "dft", "energy_above_hull_meV_per_atom": 0, "magnetic_order": "ferromagnetic"}, "notes_on_the_results": {"notes": ["The gradients are for atoms at rest. Vzz is the tensor's principal value of largest size, in 10²¹ V/m², and η its asymmetry. A site's number counts its element's sites in the structure's order. None is given as a value, since a gradient at Pt didn't settle.", "At Pt1, Vzz = −6.98 along c and η = 0.", "The gradient at Pt2 didn't settle, since its Vzz of about +0.25 changes by 0.40 on a coarser mesh of k-points.", "At Pt3, Vzz = −7.20 along c and η = 0.", "At Pt4, Vzz = −7.34 at right angles to c and η = 0.07.", "At Pt5, Vzz = −2.41 at right angles to c and η = 0.13. A coarser mesh of k-points changes it by 5%.", "By Löwdin's projections, Pt1's d orbitals hold 8.99 electrons, and dxy + dx²−y² − (dxz + dyz)/2 − dz² is +0.06, with z along the axis of Vzz; Pt3's d orbitals hold 8.99 electrons, and dxy + dx²−y² − (dxz + dyz)/2 − dz² is +0.07, with z along the axis of Vzz; Pt4's d orbitals hold 9.00 electrons, and dxy + dx²−y² − (dxz + dyz)/2 − dz² is +0.08, with z along the axis of Vzz. These counts move charge from anions to cations, so they compare only between sites with like neighbours, and to about 0.03 electron. A positive imbalance makes Vzz more positive, but uneven p orbitals, which aren't counted, often outweigh it.", "Vzz at other sites: Fe1 +0.19, Fe2 −0.19, Pd −1.16.", "At another element's site that isn't called unsure, a coarser mesh of k-points may change the gradient by up to a quarter, or by 0.04 × 10²¹ V/m² where it is small."]}, "run_times": {"this_property": ["r²SCAN single point with electric field gradients, 2 runs (16 atoms, spin-polarised, 800 eV cutoff): 72 s (392 k-points) and 1.8 min (768 k-points) on 16 vCPUs (AMD EPYC).", "r²SCAN single point (16 atoms, 864 k-points, spin-polarised): 64 s on 16 vCPUs (AMD EPYC).", "Together these used 65 vCPU-minutes."]}}